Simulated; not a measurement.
{"formula": "Na3HgF6", "space_group": "R3", "property": "electric field gradients and quadrupole couplings", "method": {"name": "r²SCAN", "program": "dft", "known_error": "These runs use the DFT code's usual PAW data, as the ground state did."}, "notes": ["The gradients are for atoms at rest. Vzz is the tensor's principal value of largest size. A coupling is the size of eQVzz/h, for the isotope's tabulated quadrupole moment Q (Stone, IAEA, INDC(NDS)-0833, 2021). A site's number counts its element's sites in the structure's order.", "Spin–orbit coupling is left out, which can move the gradients at and beside Hg. In our tests it moved some heavy elements' by next to nothing, and Bi's in Bi₂Se₃ by over half.", "We haven't compared a gradient at Hg with measurement, so the known error doesn't cover it.", "The gradients are those of the magnetic state, whose order, uneven filling of the orbitals or slight distortion can give a site a gradient or an asymmetry that the structure's symmetry forbids. Where it makes a site's atoms differ, the largest is given. An NQR line leaves out the hyperfine field of that order, which would split it.", "The remaining notes are on the crystal's structure and ground state.", "Without a U, r²SCAN can turn an insulating oxide or halide with moments into a metal.", "r²SCAN can give a metal moments that are too large, or that the real one lacks, and can choose the wrong order."], "caution": "The crystal's structure or ground state is in some doubt; see the notes after the results.", "structure": {"cell": {"a": 5.732, "c": 15.038}, "sites": [["Na", "3a", 0, 0, 0], ["Na", "3a", 0, 0, 0.2091], ["Na", "3a", 0, 0, 0.4953], ["Hg", "3a", 0, 0, 0.7031], ["F", "9b", 0.0422, 0.3527, 0.7723], ["F", "9b", 0.0454, 0.6734, 0.2745]], "relaxed_in": "r²SCAN", "starting_structure": "a calculated one from the Alexandria database"}, "values": {"sites": {"Na1": {"Vzz_1e21_V_per_m2": 0.47, "asymmetry": 0.0, "isotope": "23Na", "quadrupole_coupling_size_MHz": 1.17, "highest_NQR_line_MHz": 0.586}, "Na2": {"Vzz_1e21_V_per_m2": 0.33, "asymmetry": 0.0, "isotope": "23Na", "quadrupole_coupling_size_MHz": 0.828, "highest_NQR_line_MHz": 0.414}, "Na3": {"Vzz_1e21_V_per_m2": 0.55, "asymmetry": 0.0, "isotope": "23Na", "quadrupole_coupling_size_MHz": 1.37, "highest_NQR_line_MHz": 0.687}, "Hg": {"Vzz_1e21_V_per_m2": 1.08, "asymmetry": 0.0, "Vzz_axis": "along c", "isotope": "201Hg", "quadrupole_coupling_size_MHz": 10.1, "highest_NQR_line_MHz": 5.06}, "F1": {"Vzz_1e21_V_per_m2": 13.3, "asymmetry": 0.08}, "F2": {"Vzz_1e21_V_per_m2": 12.8, "asymmetry": 0.07}}}, "ground_state": {"method": "r²SCAN", "program": "dft", "energy_above_hull_meV_per_atom": 49, "magnetic_order": "ferromagnetic"}, "notes_on_the_results": {"notes": ["At Na1, Na2, Na3, F1 and F2, a coarser mesh of k-points may change the gradient by up to a quarter, or by 0.04 × 10²¹ V/m² where it is small.", "The remaining notes are on the crystal's structure and ground state.", "The Hg ions lie on a symmetry axis and, by a rough count from the net moment, may have their d level partly filled. Uniform strains that split it led to no clearly lower state, but no run started from a Jahn–Teller distortion that alternates from ion to ion. So r²SCAN could have missed a gap that needs such a distortion, or an order of the orbitals or charges."]}, "run_times": {"this_property": ["r²SCAN single point with electric field gradients (10 atoms, 14×14×14 k-mesh, spin-polarised): 1.8 min on 16 vCPUs (Intel Xeon).", "r²SCAN single point with electric field gradients on a coarser k-mesh as a check (10 atoms, 11×11×11 k-mesh, spin-polarised): 39 s on 16 vCPUs (Intel Xeon).", "Together these used 39 vCPU-minutes."]}}